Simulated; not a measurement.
{"formula": "MoSnSb", "space_group": "Fddd", "property": "electric field gradients and quadrupole couplings", "method": {"name": "r²SCAN", "program": "dft", "known_error": "In our tests on 74 crystals, 83 quadrupole couplings of various elements lay typically 10% from the measured ones, and within 25% four times in five, though small ones can be far off."}, "notes": ["The gradients are for atoms at rest. Vzz is the tensor's principal value of largest size. A coupling is the size of eQVzz/h, for the isotope's tabulated quadrupole moment Q (Stone, IAEA, INDC(NDS)-0833, 2021).", "Spin–orbit coupling is left out, which can move the gradients at and beside Sn and Sb. In our tests it moved some heavy elements' by next to nothing, and Bi's in Bi₂Se₃ by over half."], "caution": "Some of these results are doubtful; see the notes after them.", "values": {"sites": {"Mo": {"Vzz_1e21_V_per_m2": 5.35, "asymmetry": 0.88, "isotope": "95Mo", "quadrupole_coupling_size_MHz": 2.85, "highest_NQR_line_MHz": 0.768}, "Sn": {"Vzz_1e21_V_per_m2": 11.5, "asymmetry": 0.97}, "Sb": {"Vzz_1e21_V_per_m2": -18.2, "asymmetry": 0.06, "Vzz_axis": "at 22° to its shortest bond (to Mo)", "isotope": "121Sb", "quadrupole_coupling_size_MHz": 239, "highest_NQR_line_MHz": 71.8}}}, "structure": {"origin_choice": 2, "cell": {"a": 5.708, "b": 9.801, "c": 18.157}, "sites": [["Mo", "16g", 0.125, 0.125, 0.2554], ["Sn", "16g", 0.125, 0.125, 0.5455], ["Sb", "16f", 0.125, 0.2819, 0.125]], "relaxed_in": "r²SCAN", "starting_structure": "a calculated one from the Alexandria database"}, "ground_state": {"method": "r²SCAN", "program": "dft", "energy_above_hull_meV_per_atom": 127, "magnetic_order": "none"}, "notes_on_the_results": {"notes": ["Among the atoms of Sb, Vzz lies along 2 different directions.", "By Löwdin's projections, Sb's p orbital along the axis of Vzz holds 1.15 electrons, and the two across it 1.04 each on average. These counts move charge from anions to cations, so they compare only between sites with like neighbours, and to about 0.03 electron. In our tests an imbalance of under 0.2 electron followed the gradient poorly.", "At Mo and Sn, a coarser mesh of k-points may change the gradient by up to a quarter, or by 0.04 × 10²¹ V/m² where it is small.", "Where the asymmetry is near 1, Vzz's sign and axis say little."]}, "run_times": {"this_property": ["r²SCAN single point with electric field gradients, 2 runs (12 atoms): 10 s (375 k-points) and 34 s (768 k-points) on 16 vCPUs (Intel Xeon).", "r²SCAN single point (12 atoms, 375 k-points): 28 s on 16 vCPUs (Intel Xeon).", "Together these used 19 vCPU-minutes."]}}